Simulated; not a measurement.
{"formula": "KGdSiS4", "space_group": "P2_1", "property": "magnetic ground state among collinear orders", "method": {"name": "r²SCAN+rVV10", "program": "dft", "known_error": "On compounds whose moments are Gd's in our tests, it told rightly whether a magnet has a net moment or is an antiferromagnet in 74 of 88, and gave a net moment to 14 of the 68 antiferromagnets. Its competing phases and elements may have used any of our builds. Put on one zero, their energies agreed within 0.13 meV per atom in nine of ten, but about one magnetic run in fifty ended in another state."}, "notes": ["The moments are spins alone, and a site's is that within a sphere whose radius is about 0.4 of its atom's shortest bond.", "The gap in r²SCAN+rVV10 is typically 20 to 30% too narrow, by our tests."], "caution": "Some of these results are doubtful; see the notes after them.", "structure": {"cell": {"a": 6.402, "b": 6.585, "c": 8.503, "beta": 107.82}, "sites": [["K", "2a", 0.2299, 0, 0.4348], ["Gd", "2a", 0.2703, 0.9824, 0.949], ["Si", "2a", 0.2821, 0.5166, 0.1803], ["S", "2a", 0.0864, 0.5159, 0.3377], ["S", "2a", 0.0847, 0.5641, 0.932], ["S", "2a", 0.48, 0.2513, 0.2099], ["S", "2a", 0.4791, 0.2516, 0.773]], "relaxed_in": "r²SCAN+rVV10", "starting_structure": "a calculated one from the Open Quantum Materials Database"}, "values": {"magnetic_order": "antiferromagnetic", "kind_of_order_is_decided_in_this_method": false, "net_moment_μB_per_formula_unit": 0.0, "site_moments_μB": {"Gd": [6.98, -6.98]}, "list_of_orders": [{"order": "the ground state's order (spins opposed in all of the Gd–Gd pairs at 4.32 Å, all at 5.04 Å, none at 6.40 Å and all at 8.06 Å)", "energy_meV_per_magnetic_atom": -0.3}, {"order": "spins opposed in all of the Gd–Gd pairs at 4.32 Å, none at 5.04 Å, all at 6.40 Å and all at 8.06 Å", "energy_meV_per_magnetic_atom": -0.3}, {"order": "spins opposed in all of the Gd–Gd pairs at 4.32 Å, all at 5.04 Å, none at 6.40 Å and none at 8.06 Å", "energy_meV_per_magnetic_atom": -0.3}, {"order": "spins opposed in all of the Gd–Gd pairs at 4.32 Å, none at 5.04 Å, all at 6.40 Å and none at 8.06 Å", "energy_meV_per_magnetic_atom": -0.3}, {"order": "parallel spins", "energy_meV_per_magnetic_atom": 0}]}, "ground_state": {"method": "r²SCAN+rVV10", "program": "dft", "energy_above_hull_meV_per_atom": 0}, "notes_on_the_results": {"notes": ["By their coarse meshes of k-points, the list's energies can be several meV off.", "The lowest orders that were compared lie within 1 meV per magnetic atom of each other, so in this method the crystal would order only below about 10 K, if at all, unless other pairs of spins couple more strongly.", "The magnetic order is undecided, since the lowest states are too close to rank with confidence. One of them has a net moment of 7.0 μB per formula unit, and the values are for another. Spins are opposed in all of the Gd–Gd pairs at 4.32 Å and in all at 5.04 Å. The spins form alternating (010) layers, 3.3 Å apart.", "This is the lowest state found from ten collinear starts. The list's distances and energies, per Gd, are from rougher runs with fewer k-points, on the structure relaxed from parallel spins. With the full k-points, and relaxed only where that promised a gain, this state lies 0.3 meV per Gd below parallel spins. Relaxing this order promised next to no gain, so its structure is the one to which the parallel start relaxed. In the rougher runs, an opposed order at −0.3 meV per Gd has a gap in r²SCAN+rVV10 that is 0.06 eV wider than parallel spins'. The list leaves out further states, from −0.2 up."]}}